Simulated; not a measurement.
{"formula": "AlP", "space_group": "F-43m", "property": "the optical frequencies, with the atoms that move in each", "method": {"name": "lattice dynamics at Γ, starting from the crystal as relaxed in r²SCAN+rVV10", "program": "our DFT code", "run_in": "r²SCAN+rVV10", "as_run": ["Our DFT code calculated the vibrations at Γ from displacements in r²SCAN+rVV10, for the relaxed crystal."], "in_general": "The harmonic frequencies at the zone centre of the primitive cell are calculated in the ground state's own method and magnetic order, for a metal or an insulator. They leave out the longitudinal shift, anharmonicity and the rest of the zone, so they can't show that a crystal is stable. Against 15 or more crystals' measurements, r²SCAN's and HSE06's highest frequency was typically 2 or 3% off, more if soft. Our DFT code gives the force constants, or VASP the forces on displaced atoms, from which our own scripts take them. The scripts impose the crystal's symmetry and the acoustic sum rule, and find the modes."}, "notes": ["Our DFT code calculated the vibrations at Γ from displacements in r²SCAN+rVV10, for the relaxed crystal."], "values": {"lowest_optical_vibration_at_Γ_in_cm⁻¹": 442, "highest_vibration_at_Γ_without_the_longitudinal_shift_in_cm⁻¹": 442}, "structure": {"cell": {"a": 5.47}, "sites": [["Al", "4a", 0, 0, 0], ["P", "4c", 0.25, 0.25, 0.25]], "relaxed_in": "r²SCAN+rVV10", "starting_structure": "a measured one from the Crystallography Open Database"}, "notes_on_the_results": {"notes": ["Optical vibrations at Γ in cm⁻¹: 442 (×3). Its kinetic energy is 53% Al and 47% P. In a polar crystal these are the transverse frequencies.", "Each element's frequency in cm⁻¹, if one of its atoms moved in every primitive cell, all in step, with the other atoms held, as a root mean square over sites and directions: Al 323 and P 302. That leaves out the forces between an atom and its own copies, the nearest 3.9 Å away, so an atom that moved alone could be far faster. The root mean square of all the frequencies at Γ, with the three acoustic ones as zero, is 313 cm⁻¹."]}, "run_times": {"this_calculation": ["Our DFT code, r²SCAN+rVV10 finite-difference Γ-point phonons with their ground state (2 atoms, 6×6×6 k-mesh): 10 s on 4 vCPUs (Intel Xeon)."]}}